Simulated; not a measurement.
{"series": "Y in place of Ga at the dislocations of GaN", "what_changes": "the dislocation", "about": "These values are gathered from the members' own records, and the series may have further members that aren't given here. A pair of members is compared in the methods that have both. The methods disagree on it if two put it in opposite orders, each by more than any stated margin, and it's otherwise too close to tell if one is within that margin. Signs are counted likewise. A percentage is null where the mean size is within the margin. Agreement between methods doesn't show that they're right.", "quantities": [{"quantity": "the binding energy at the best place found, with the Fermi level at mid-gap unless a note says otherwise, in eV (positive for attraction)", "methods_and_checks": ["Plane-wave PAW DFT, on periodic arrays of dislocations 1 to 4 nm apart. r²SCAN relaxed the structures, and the other methods are single points. This kind of calculation missed its small check against measurements. In Si, r²SCAN binds neutral O 44% and neutral B 90% more strongly than measured, and neutral Au 53% more weakly, though measurements average over sites. A weaker check of sites, mostly against images of nitride alloys, passed with 9 of 10: in eight cases in GaN, AlN and diamond (four from one experiment) r²SCAN puts the solute on the observed side of the core, as its size alone would, and in GaN it picks the dislocation that gathers more Al, but not the one that gathers more Mg. Binding energies in other hosts, and the charge levels, are unchecked."], "members": [{"member": "perfect basal screw dislocation (shuffle set)", "r²SCAN": 1.73, "HSE06": 1.72, "dielectric-dependent r²SCAN hybrid": 1.8}, {"member": "threading edge (a-type) dislocation (5/7 ring)", "note": "Its Fermi level is 51% of the way up the gap.", "r²SCAN": 1.83, "HSE06": 1.82, "dielectric-dependent r²SCAN hybrid": 1.94}, {"member": "threading edge (a-type) dislocation (8 ring)", "note": "Its record lists doubts.", "r²SCAN": 3.14, "HSE06": 3.05, "dielectric-dependent r²SCAN hybrid": 3.04}, {"member": "threading screw (c-type) dislocation", "r²SCAN": 1.56, "HSE06": 1.54, "dielectric-dependent r²SCAN hybrid": 1.61}, {"member": "threading mixed (a+c) dislocation", "note": "Its record lists doubts.", "r²SCAN": 2.28, "HSE06": 2.27, "dielectric-dependent r²SCAN hybrid": 2.44}], "agreement": {"margin": 0.03, "all methods": {"on_each_member's_sign": {"agree": 5, "disagree": 0}, "on_each_pair's_order": {"agree": 10, "disagree": 0}}, "HSE06 against r²SCAN": {"on_each_member's_sign": {"agree": 5, "disagree": 0}, "on_each_pair's_order": {"agree": 10, "disagree": 0}, "mean_difference": -0.028, "mean_absolute_difference_as_percent_of_the_mean_size": 1.3, "mean_absolute_difference_in_changes_between_members_as_percent_of_their_mean_size": 4.6}, "dielectric-dependent r²SCAN hybrid against r²SCAN": {"on_each_member's_sign": {"agree": 5, "disagree": 0}, "on_each_pair's_order": {"agree": 10, "disagree": 0}, "mean_difference": 0.058, "mean_absolute_difference_as_percent_of_the_mean_size": 4.6, "mean_absolute_difference_in_changes_between_members_as_percent_of_their_mean_size": 15.6}}}]}